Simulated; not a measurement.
{"subject": "Diffusion of Al in place of Ti, with one Ti vacancy, along the Σ17 (410)[001] symmetric tilt boundary of TiN (rock salt)", "series": ["Vacancies, alone or with a guest, diffusing along the Σ17 (410)[001] symmetric tilt boundary of TiN (rock salt), in which the moving element changes", "Diffusion of Al in place of Ti, with one Ti vacancy, along grain boundaries of TiN (rock salt), in which the boundary changes"], "method": "Plane-wave PAW r²SCAN, at a cutoff of 510 eV, with no spin–orbit coupling, zero-point energy, tunnelling or entropy. The periodic cell has 184 sites and one defect, 8.5 Å from its images. Its size is fixed, as are the atoms at its second boundary, 13.1 Å away. The perfect crystal's cell has 128 sites, and meshes that are about as dense. A learned potential proposed the defect's forms and the hops between them, some of several atoms at once, within about 4.5 Å of the boundary. An optimiser of ours then relaxed on r²SCAN's forces the forms that might be lowest, and the forms and saddles of the lowest routes, aiming at 0.03 eV/Å, on 5 k-points and with a Gaussian smearing of 0.25 eV. Those runs had no spin. It passed by those of the host's hops that the potential, corrected by the case's DFT results, put about 0.3 eV or more under their route's top. For some lesser hop it found only a path that stays under the route's top, and no saddle. Hops in which atoms pass from site to site in a ring round the cell were left out. Each relaxed hop was traced from end to end, in steps that move no atom by more than about 1 Å, so a short one may have no points but its ends and its top. No frequencies were calculated. Each energy is a single point on 29 k-points, with a search for lower electronic states, extrapolated from a smearing of 0.15 eV. There the program solves a few k-points and interpolates to the rest, and the search's trials take a coarser mesh. The other methods are such single points on r²SCAN's deciding structures, on 29 k-points, scaled to their own volume of TiN: PBEsol (480 eV, lengths × 0.9931) and RPBE (480 eV, lengths × 1.01). Lengths, charges and moments are r²SCAN's. A route is a chain of hops that carries Al on without end, at least partly along the named direction, and its migration barrier is its highest point over that defect's lowest form. A guest and its vacancy or extra atom travel together, within about half the cell's width, so routes on which they part are left out. Of the host's atoms only Ti was sent from site to site, so forms and routes with antisites weren't sought, though any that turned up count. They could raise or lower the barrier. Each migration barrier counts from the lowest state in its own cell, so where the boundary binds the mover it can have a higher one than the crystal and still carry more.", "known_errors": "In random cases without a gap, a second search, twice as hard and on another potential, changed the easiest direction's value by 0.03 eV on average (2% of the mean value), and by over 0.1 eV in 4 of 32, and the other direction's by 0.02 eV on average (1% of the mean value), and by over 0.1 eV in 3 of 32. In tests, mostly of metals' grain boundaries, a new search in a cell of about twice the area changed the easiest direction's value by 0.15 eV on average (8% of the mean value), and by over 0.1 eV in 7 of 12, and the other direction's by 0.13 eV on average (6% of the mean value), and by over 0.1 eV in 3 of 11. One ordered boundary or interface at 0 K isn't a real one, which is more disordered and has many routes.", "lab_check": "Too few measurements could be compared to pass or fail our migration barriers in conducting compounds. The mean error of r²SCAN was 1.56 eV for 3 loosely measured activation energies of guests in films of TiN (205% of their size, with all of ours too high). Such measurements disagree widely, and a film may have open gaps between its grains.", "clean_boundary": {"method": "r²SCAN", "crystal": "rock salt", "sigma": 17, "disorientation_deg": 28.07, "energy_J_m2": 2.145, "excess_volume_A": 1.28, "work_of_separation_J_m2": 1.64, "roomiest_hole_radius_A": 2.78, "roomiest_hole_radius_in_the_bulk_A": 1.83, "repeat_in_coincidence_cells": 1, "found_by": "A search of 663 trials on interatomic potentials, ranked by the learned PET-MAD, varied the grains' slide, the boundary's number of atoms and its repeat, at the crystal's composition. r²SCAN relaxed the lowest candidates, and this is the lowest of those that ended soundly, or the simplest that ties with it."}, "in_the_perfect_crystal": [{"defect": "Al in place of Ti, with one Ti vacancy", "searched": {"PET-MAD": {"starts": 20, "forms": 4, "paths": 13}, "r²SCAN": {"forms": 4, "paths": 2}}, "forms": [{"form": "A", "Al": {"neighbours_A": {"N": [1.97, 2.03, 2.06, 2.06, 2.06, 2.06]}, "next_atom_beyond_those_A": 2.99, "Voronoi_volume_A3": 8.5, "from_the_nearest_Ti_site_A": 0.01, "Bader_charge_e": 2.54}, "emptiest_Ti_site_before_it_was_emptied": {"neighbours_A": {"N": [2.12, 2.12, 2.12, 2.12, 2.12, 2.12]}, "next_atom_beyond_those_A": 2.99, "Voronoi_volume_A3": 9.5}, "nearest_atom_to_that_site_now_A": 2.17, "Al_to_that_A": 4.24, "over_the_lowest_form_eV": {"r²SCAN": 0.0}}, {"form": "B", "Al": {"neighbours_A": {"N": [2.0, 2.0, 2.05, 2.05, 2.12, 2.13]}, "next_atom_beyond_those_A": 2.91, "Voronoi_volume_A3": 8.7, "from_the_nearest_Ti_site_A": 0.11, "Bader_charge_e": 2.54}, "emptiest_Ti_site_before_it_was_emptied": {"neighbours_A": {"N": [2.12, 2.12, 2.12, 2.12, 2.12, 2.12]}, "next_atom_beyond_those_A": 2.99, "Voronoi_volume_A3": 9.5}, "nearest_atom_to_that_site_now_A": 2.18, "Al_to_that_A": 2.89, "over_the_lowest_form_eV": {"r²SCAN": 0.23}}], "main_hops": [{"hop": 1, "between_forms": ["B", "B"], "atoms_that_move_A": [["Al", 2.78]], "Al_at_the_top": {"neighbours_A": {"N": [1.75, 1.75]}, "next_atom_beyond_those_A": 2.11, "Voronoi_volume_A3": 10.3, "Bader_charge_e": 2.48}, "top_over_its_two_ends_eV": {"r²SCAN": [2.21, 2.21]}, "top_over_the_lowest_form_eV": {"r²SCAN": 2.44}}, {"hop": 2, "between_forms": ["A", "B"], "atoms_that_move_A": [["Ti", 2.84]], "Ti_at_the_top": {"neighbours_A": {"N": [1.87, 1.87, 2.13, 2.14]}, "next_atom_beyond_those_A": 2.47, "Voronoi_volume_A3": 10.9, "Bader_charge_e": 1.81}, "top_over_its_two_ends_eV": {"r²SCAN": [3.81, 3.58]}, "top_over_the_lowest_form_eV": {"r²SCAN": 3.81}}], "lowest_route_in_any_direction": {"hops_in_a_repeat": 6, "repeat_A": 3.0, "highest_hop": 2, "migration_barrier_eV": {"r²SCAN": 3.81, "PBEsol": 3.94, "RPBE": 3.48}}}], "at_the_boundary": [{"defect": "Al in place of Ti, with one Ti vacancy", "searched": {"PET-MAD": {"starts": 165, "forms": 163, "paths": 1288}, "r²SCAN": {"forms": 38, "paths": 20, "further_tops_looked_at": 43}}, "forms": [{"form": "A", "Al": {"height_A": 0.99, "neighbours_A": {"N": [1.88, 1.92, 1.95, 2.1, 2.1]}, "next_atom_beyond_those_A": 2.82, "Voronoi_volume_A3": 10.5, "from_the_nearest_Ti_site_A": 0.02, "Bader_charge_e": 2.51}, "emptiest_Ti_site_before_it_was_emptied": {"height_A": 3.49, "neighbours_A": {"N": [2.11, 2.12, 2.12, 2.13, 2.14, 2.26]}, "next_atom_beyond_those_A": 2.83, "Voronoi_volume_A3": 9.8}, "nearest_atom_to_that_site_now_A": 2.14, "Al_to_that_A": 5.08, "over_the_lowest_form_eV": {"r²SCAN": 0.0}}, {"form": "B", "Al": {"height_A": 0.96, "neighbours_A": {"N": [1.87, 1.93, 1.97, 2.08, 2.09]}, "next_atom_beyond_those_A": 2.83, "Voronoi_volume_A3": 10.6, "from_the_nearest_Ti_site_A": 0.03, "Bader_charge_e": 2.51}, "emptiest_Ti_site_before_it_was_emptied": {"height_A": 3.49, "neighbours_A": {"N": [2.11, 2.12, 2.12, 2.13, 2.14, 2.26]}, "next_atom_beyond_those_A": 2.83, "Voronoi_volume_A3": 9.8}, "nearest_atom_to_that_site_now_A": 2.14, "Al_to_that_A": 5.09, "over_the_lowest_form_eV": {"r²SCAN": 0.03}}, {"form": "C", "Al": {"height_A": 2.56, "neighbours_A": {"N": [1.93, 1.95, 1.95, 2.09, 2.09]}, "next_atom_beyond_those_A": 2.9, "Voronoi_volume_A3": 12.0, "from_the_nearest_Ti_site_A": 0.02, "Bader_charge_e": 2.5}, "emptiest_Ti_site_before_it_was_emptied": {"height_A": 3.49, "neighbours_A": {"N": [2.11, 2.12, 2.12, 2.13, 2.14, 2.26]}, "next_atom_beyond_those_A": 2.83, "Voronoi_volume_A3": 9.8}, "nearest_atom_to_that_site_now_A": 2.12, "Al_to_that_A": 4.3, "over_the_lowest_form_eV": {"r²SCAN": 0.05}}, {"form": "D", "Al": {"height_A": 0.95, "neighbours_A": {"N": [1.88, 1.93, 1.93, 1.96, 2.03]}, "next_atom_beyond_those_A": 2.8, "Voronoi_volume_A3": 9.9, "from_the_nearest_Ti_site_A": 0.04, "Bader_charge_e": 2.52}, "emptiest_Ti_site_before_it_was_emptied": {"height_A": 0.98, "neighbours_A": {"N": [1.95, 1.96, 2.09, 2.12, 2.12]}, "next_atom_beyond_those_A": 2.83, "Voronoi_volume_A3": 11.3}, "nearest_atom_to_that_site_now_A": 1.96, "Al_to_that_A": 4.23, "over_the_lowest_form_eV": {"r²SCAN": 0.62}}, {"form": "E", "Al": {"height_A": 1.54, "neighbours_A": {"N": [1.95, 1.95, 1.98, 2.01, 2.06]}, "next_atom_beyond_those_A": 2.84, "Voronoi_volume_A3": 9.6, "from_the_nearest_Ti_site_A": 0.03, "Bader_charge_e": 2.51}, "emptiest_Ti_site_before_it_was_emptied": {"height_A": 1.51, "neighbours_A": {"N": [2.02, 2.03, 2.13, 2.13, 2.15]}, "next_atom_beyond_those_A": 2.82, "Voronoi_volume_A3": 10.6}, "nearest_atom_to_that_site_now_A": 2.1, "Al_to_that_A": 4.23, "over_the_lowest_form_eV": {"r²SCAN": 0.62}}, {"form": "F", "Al": {"height_A": 0.97, "neighbours_A": {"N": [1.88, 1.89, 1.97, 2.0, 2.32]}, "next_atom_beyond_those_A": 2.76, "Voronoi_volume_A3": 10.5, "from_the_nearest_Ti_site_A": 0.21, "Bader_charge_e": 2.51}, "emptiest_Ti_site_before_it_was_emptied": {"height_A": 1.51, "neighbours_A": {"N": [2.02, 2.03, 2.13, 2.13, 2.15]}, "next_atom_beyond_those_A": 2.82, "Voronoi_volume_A3": 10.6}, "nearest_atom_to_that_site_now_A": 2.11, "Al_to_that_A": 2.73, "over_the_lowest_form_eV": {"r²SCAN": 0.85}}, {"form": "G", "Al": {"height_A": 0.9, "neighbours_A": {"N": [1.84, 1.92, 1.94, 1.99]}, "next_atom_beyond_those_A": 2.35, "Voronoi_volume_A3": 10.8, "from_the_nearest_Ti_site_A": 0.21, "Bader_charge_e": 2.51}, "emptiest_Ti_site_before_it_was_emptied": {"height_A": 0.98, "neighbours_A": {"N": [1.95, 1.96, 2.09, 2.12, 2.12]}, "next_atom_beyond_those_A": 2.83, "Voronoi_volume_A3": 11.3}, "nearest_atom_to_that_site_now_A": 1.99, "Al_to_that_A": 2.68, "over_the_lowest_form_eV": {"r²SCAN": 0.89}}, {"form": "H", "Al": {"height_A": 1.45, "neighbours_A": {"N": [1.97, 1.97, 2.01, 2.03, 2.19]}, "next_atom_beyond_those_A": 2.75, "Voronoi_volume_A3": 9.9, "from_the_nearest_Ti_site_A": 0.14, "Bader_charge_e": 2.51}, "emptiest_Ti_site_before_it_was_emptied": {"height_A": 0.98, "neighbours_A": {"N": [1.95, 1.96, 2.09, 2.12, 2.12]}, "next_atom_beyond_those_A": 2.83, "Voronoi_volume_A3": 11.3}, "nearest_atom_to_that_site_now_A": 1.98, "Al_to_that_A": 2.81, "over_the_lowest_form_eV": {"r²SCAN": 1.23}}, {"form": "I", "Al": {"height_A": 1.53, "neighbours_A": {"N": [1.92, 1.98, 2.0, 2.05, 2.22]}, "next_atom_beyond_those_A": 2.82, "Voronoi_volume_A3": 10.2, "from_the_nearest_Ti_site_A": 0.13, "Bader_charge_e": 2.51}, "emptiest_Ti_site_before_it_was_emptied": {"height_A": 2.05, "neighbours_A": {"N": [1.98, 2.06, 2.1, 2.12, 2.12]}, "next_atom_beyond_those_A": 2.92, "Voronoi_volume_A3": 12.3}, "nearest_atom_to_that_site_now_A": 2.09, "Al_to_that_A": 2.8, "over_the_lowest_form_eV": {"r²SCAN": 1.26}}, {"form": "J", "Al": {"height_A": 0.54, "neighbours_A": {"N": [1.9, 1.91]}, "next_atom_beyond_those_A": 2.61, "Voronoi_volume_A3": 19.8, "from_the_nearest_Ti_site_A": 2.58, "Bader_charge_e": 1.08}, "emptiest_Ti_site_before_it_was_emptied": {"height_A": 0.98, "neighbours_A": {"N": [1.95, 1.96, 2.09, 2.12, 2.12]}, "next_atom_beyond_those_A": 2.83, "Voronoi_volume_A3": 11.3}, "nearest_atom_to_that_site_now_A": 2.02, "Al_to_that_A": 3.03, "over_the_lowest_form_eV": {"r²SCAN": 3.14}}], "main_hops": [{"hop": 1, "between_forms": ["H", "F"], "atoms_that_move_A": [["Al", 2.61]], "Al_at_the_top": {"height_A": 1.41, "neighbours_A": {"N": [1.78, 1.78]}, "next_atom_beyond_those_A": 2.18, "Voronoi_volume_A3": 11.3, "Bader_charge_e": 2.44}, "top_over_its_two_ends_eV": {"r²SCAN": [1.77, 2.15]}, "top_over_the_lowest_form_eV": {"r²SCAN": 3.0}}, {"hop": 2, "between_forms": ["D", "J"], "atoms_that_move_A": [["Al", 3.0]], "Al_at_the_top": {"height_A": 0.45, "neighbours_A": {"N": [1.93, 2.23]}, "next_atom_beyond_those_A": 2.58, "Voronoi_volume_A3": 19.4, "Bader_charge_e": 0.83}, "top_over_its_two_ends_eV": {"r²SCAN": [2.58, 0.05]}, "top_over_the_lowest_form_eV": {"r²SCAN": 3.2}}, {"hop": 3, "between_forms": ["J", "D"], "atoms_that_move_A": [["Al", 3.05]], "Al_at_the_top": {"height_A": 0.45, "neighbours_A": {"N": [1.93, 2.23]}, "next_atom_beyond_those_A": 2.58, "Voronoi_volume_A3": 19.3, "Bader_charge_e": 0.84}, "top_over_its_two_ends_eV": {"r²SCAN": [0.06, 2.58]}, "top_over_the_lowest_form_eV": {"r²SCAN": 3.2}}, {"hop": 4, "between_forms": ["D", "one that isn't listed"], "atoms_that_move_A": [["Ti", 2.6]], "Ti_at_the_top": {"height_A": 0.17, "neighbours_A": {"N": [1.84, 1.85, 1.98, 2.19]}, "next_atom_beyond_those_A": 2.55, "Voronoi_volume_A3": 11.7, "Bader_charge_e": 1.9}, "top_over_the_lowest_form_eV": {"r²SCAN": 3.25}}, {"hop": 5, "between_forms": ["D", "G"], "atoms_that_move_A": [["Ti", 2.59]], "Ti_at_the_top": {"height_A": 0.16, "neighbours_A": {"N": [1.84, 1.85, 1.98, 2.19]}, "next_atom_beyond_those_A": 2.55, "Voronoi_volume_A3": 11.7, "Bader_charge_e": 1.9}, "top_over_its_two_ends_eV": {"r²SCAN": [2.63, 2.36]}, "top_over_the_lowest_form_eV": {"r²SCAN": 3.25}}, {"hop": 6, "between_forms": ["one that isn't listed", "one that isn't listed"], "atoms_that_move_A": [["Ti", 2.73]], "Ti_at_the_top": {"height_A": 2.52, "neighbours_A": {"N": [1.87, 1.9]}, "next_atom_beyond_those_A": 2.13, "Voronoi_volume_A3": 14.2, "Bader_charge_e": 1.81}, "top_over_the_lowest_form_eV": {"r²SCAN": 3.78}}, {"hop": 7, "between_forms": ["I", "E"], "atoms_that_move_A": [["Ti", 2.72]], "Ti_at_the_top": {"height_A": 2.0, "neighbours_A": {"N": [1.89, 1.92]}, "next_atom_beyond_those_A": 2.16, "Voronoi_volume_A3": 13.1, "Bader_charge_e": 1.76}, "top_over_its_two_ends_eV": {"r²SCAN": [2.58, 3.21]}, "top_over_the_lowest_form_eV": {"r²SCAN": 3.83}}], "lowest_route_along_[001]": {"hops_in_a_repeat": 10, "repeat_A": {"[001]": 4.23, "[1-40]": 0.0}, "highest_hop": 5, "migration_barrier_eV": {"r²SCAN": 3.25, "PBEsol": 3.32, "RPBE": 2.91}}, "lowest_route_along_[1-40]": {"hops_in_a_repeat": 17, "repeat_A": {"[001]": 2.12, "[1-40]": 8.72}, "highest_hop": 7, "migration_barrier_eV": {"r²SCAN": 3.83, "PBEsol": 3.88, "RPBE": 3.49}}}], "result": {"in the perfect crystal": {"migration_barrier_eV": {"r²SCAN": 3.81, "PBEsol": 3.94, "RPBE": 3.48}}, "along [001]": {"migration_barrier_eV": {"r²SCAN": 3.25, "PBEsol": 3.32, "RPBE": 2.91}}, "along [1-40]": {"migration_barrier_eV": {"r²SCAN": 3.83, "PBEsol": 3.88, "RPBE": 3.49}}, "segregation_energy_eV_negative_if_bound": {"r²SCAN": -0.61, "PBEsol": -0.56, "RPBE": -0.53}, "easiest_top_over_the_lowest_state_in_the_perfect_crystal_eV": {"r²SCAN": 2.64, "PBEsol": 2.76, "RPBE": 2.38}, "easiest_direction_less_the_perfect_crystal_eV": {"r²SCAN": -0.57, "PBEsol": -0.62, "RPBE": -0.57}, "agreement": "The methods agree on the sign. In r²SCAN, PBEsol and RPBE the migration barrier is lower along the boundary. They span 0.05 eV, or 8% of the largest.", "with_the_segregation_energy_counted": {"about": "That difference plus the segregation energy is the change in the activation energy of the flux that this defect carries, while it's dilute and in equilibrium with the perfect crystal. A strongly bound one soon fills its sites, and then gains less. Another defect may carry more.", "easiest_direction_less_the_perfect_crystal_eV": {"r²SCAN": -1.18, "PBEsol": -1.17, "RPBE": -1.1}, "agreement": "The methods agree on the sign. In r²SCAN, PBEsol and RPBE that flux has a lower activation energy along the boundary. They span 0.08 eV, or 7% of the largest."}, "log10_rates": {"about": "The common logarithm of (kT/h) exp(−E/kT), per second, with that migration barrier as E. The prefactor is assumed, and entropies and correlation are left out, so it may be off by a few powers of ten. It's for a defect that is already there.", "at_100_C": {"easiest direction": {"r²SCAN": -31.0, "PBEsol": -31.9, "RPBE": -26.4, "spread": 5.5}, "perfect crystal": {"r²SCAN": -38.6, "PBEsol": -40.3, "RPBE": -34.1, "spread": 6.2}}, "at_400_C": {"easiest direction": {"r²SCAN": -11.2, "PBEsol": -11.7, "RPBE": -8.6, "spread": 3.1}, "perfect crystal": {"r²SCAN": -15.4, "PBEsol": -16.4, "RPBE": -12.9, "spread": 3.5}}}}, "structures": {"of": "Al in place of Ti, with one Ti vacancy, at the boundary, relaxed in r²SCAN", "cell_A": [[8.4644, 0.0, 0.0], [2.1161, 8.7249, 0.0], [0.0, 0.0, 26.163]], "boundary_at_z_A": 13.08, "symbols": "N N N N N N N N N N N N Ti Ti Ti Ti Ti Ti Ti Ti N N N N N N N N N N N N N N N N N N N N N N N N N N N N N N N N N N N N N N N N N N N N N N N N N N N N N N N N N N N N N N N N N N N N N N N N N N N N N N N N Ti Ti Ti Ti Ti Ti Ti Ti Ti Ti Ti Ti Ti Ti Ti Ti Ti Ti Ti Ti Ti Ti Ti Ti Ti Ti Ti Ti Ti Ti Ti Ti Ti Ti Ti Ti Ti Ti Ti Ti Ti Ti Ti Ti Ti Ti Ti Ti Ti Ti Ti Ti Ti Ti Ti Ti Ti Ti Ti Ti Ti Ti Ti Ti Ti Ti Ti Ti Ti Ti Ti Ti Ti Ti Ti Ti Ti Ti Ti Ti Ti Ti Al", "lowest_form_A": [[1.06, 5.06, 0.97], [3.17, 2.99, 1.31], [1.06, 0.97, 1.86], [3.17, 0.97, 24.3], [1.06, 2.99, 24.85], [-1.06, 5.06, 25.19], [5.29, 5.06, 0.97], [7.41, 2.99, 1.31], [5.29, 0.97, 1.86], [7.41, 0.97, 24.3], [5.29, 2.99, 24.85], [3.17, 5.06, 25.19], [-1.06, 4.93, 0.98], [1.06, 2.97, 1.51], [3.17, 2.97, 24.66], [1.06, 4.93, 25.18], [3.17, 4.93, 0.98], [5.29, 2.97, 1.51], [7.41, 2.97, 24.66], [5.29, 4.93, 25.18], [1.06, 7.73, 2.46], [-1.06, 5.68, 2.94], [1.06, 3.6, 3.46], [3.17, 1.54, 3.99], [-1.06, 8.22, 4.52], [1.06, 6.16, 5.03], [3.18, 4.12, 5.54], [1.06, 2.07, 6.07], [3.17, 0.0, 6.57], [-1.06, 6.66, 7.06], [1.06, 4.63, 7.58], [3.17, 2.6, 8.1], [1.06, 0.52, 8.61], [1.06, 7.2, 9.14], [-1.03, 5.15, 9.68], [1.06, 3.09, 10.28], [3.18, 1.01, 10.66], [-1.06, 7.74, 11.22], [1.06, 5.71, 11.76], [3.16, 3.71, 12.09], [1.06, 3.67, 13.96], [-1.05, 5.72, 14.38], [1.06, 7.75, 14.91], [1.06, 0.99, 15.49], [3.17, 3.05, 15.97], [1.06, 5.12, 16.48], [-1.06, 7.19, 17.02], [3.17, 0.51, 17.56], [1.06, 2.56, 18.06], [-1.06, 4.61, 18.59], [1.06, 6.66, 19.1], [1.06, -0.0, 19.6], [3.17, 2.06, 20.1], [1.06, 4.11, 20.62], [-1.06, 6.16, 21.14], [1.06, 8.21, 21.65], [1.06, 1.53, 22.18], [3.17, 3.59, 22.72], [1.06, 5.67, 23.23], [-1.06, 7.72, 23.71], [5.29, 7.73, 2.46], [3.17, 5.68, 2.94], [5.29, 3.59, 3.43], [7.41, 1.54, 3.99], [3.17, 8.22, 4.52], [5.29, 6.16, 5.02], [7.4, 4.11, 5.54], [5.29, 2.07, 6.06], [7.4, 0.0, 6.56], [3.18, 6.67, 7.06], [5.29, 4.61, 7.51], [7.41, 2.58, 8.1], [5.29, 0.52, 8.6], [5.29, 7.25, 9.13], [3.15, 5.16, 9.68], [5.29, 2.98, 10.23], [7.4, 1.01, 10.66], [3.17, 7.76, 11.22], [5.29, 5.83, 12.01], [7.42, 3.71, 12.09], [5.29, 3.65, 14.0], [3.16, 5.72, 14.39], [5.29, 7.76, 14.91], [5.29, 1.0, 15.49], [7.41, 3.05, 15.97], [5.29, 5.13, 16.48], [3.17, 7.19, 17.02], [7.4, 0.51, 17.56], [5.29, 2.56, 18.07], [3.18, 4.61, 18.59], [5.29, 6.66, 19.1], [5.29, -0.0, 19.6], [7.4, 2.06, 20.1], [5.29, 4.11, 20.62], [3.17, 6.16, 21.14], [5.29, 8.21, 21.65], [5.29, 1.53, 22.19], [7.41, 3.59, 22.72], [5.29, 5.67, 23.23], [3.17, 7.73, 23.71], [3.17, 1.02, 2.06], [-1.06, 7.8, 2.56], [1.06, 5.72, 2.88], [3.17, 3.61, 3.48], [1.06, 1.55, 4.01], [1.06, 8.19, 4.56], [-1.06, 6.14, 4.99], [1.06, 4.12, 5.53], [3.18, 2.08, 6.02], [1.06, 0.02, 6.59], [1.06, 6.66, 7.12], [-1.1, 4.64, 7.69], [1.06, 2.62, 8.14], [3.17, 0.58, 8.56], [-1.12, 7.14, 9.12], [1.06, 5.12, 9.6], [3.27, 3.06, 10.21], [1.06, 0.94, 10.55], [1.06, 7.7, 11.04], [-1.05, 5.76, 11.57], [3.19, 3.8, 14.03], [1.06, 5.74, 14.56], [-1.06, 7.7, 15.1], [3.18, 0.93, 15.61], [1.06, 2.99, 15.9], [-1.07, 5.11, 16.54], [1.06, 7.17, 17.05], [1.06, 0.53, 17.59], [3.17, 2.58, 18.03], [1.06, 4.62, 18.52], [-1.06, 6.67, 19.05], [3.17, -0.0, 19.6], [1.06, 2.05, 20.15], [3.17, 4.1, 20.68], [1.06, 6.14, 21.18], [-1.06, 8.19, 21.62], [3.17, 1.54, 22.16], [1.06, 3.61, 22.67], [-1.06, 5.72, 23.28], [1.06, 7.79, 23.6], [1.06, 1.02, 24.11], [7.41, 1.02, 2.06], [3.17, 7.8, 2.56], [5.29, 5.72, 2.88], [7.41, 3.61, 3.48], [5.29, 1.55, 4.0], [5.29, 8.2, 4.56], [3.18, 6.14, 4.99], [5.29, 4.11, 5.45], [7.4, 2.07, 6.02], [5.29, 0.0, 6.58], [5.29, 6.64, 7.16], [3.22, 4.64, 7.69], [5.29, 2.66, 8.13], [7.41, 0.55, 8.57], [3.24, 7.15, 9.12], [7.31, 3.04, 10.21], [5.29, 0.88, 10.54], [5.29, 7.69, 11.04], [3.17, 5.77, 11.57], [5.29, 3.91, 12.06], [7.38, 3.8, 14.03], [5.29, 5.78, 14.48], [3.17, 7.7, 15.1], [7.4, 0.93, 15.6], [5.29, 3.01, 15.93], [3.18, 5.11, 16.54], [5.29, 7.16, 17.04], [5.29, 0.53, 17.59], [7.41, 2.58, 18.03], [5.29, 4.61, 18.53], [3.17, 6.67, 19.05], [7.4, -0.0, 19.6], [5.29, 2.05, 20.15], [7.41, 4.1, 20.68], [5.29, 6.14, 21.17], [3.17, 8.19, 21.62], [7.41, 1.54, 22.16], [5.29, 3.61, 22.66], [3.17, 5.72, 23.28], [5.29, 7.79, 23.6], [5.29, 1.02, 24.11], [1.06, 3.82, 12.09]], "top_of_the_easiest_route_A": [[1.06, 5.06, 0.97], [3.17, 2.99, 1.31], [1.06, 0.97, 1.86], [3.17, 0.97, 24.3], [1.06, 2.99, 24.85], [-1.06, 5.06, 25.19], [5.29, 5.06, 0.97], [7.41, 2.99, 1.31], [5.29, 0.97, 1.86], [7.41, 0.97, 24.3], [5.29, 2.99, 24.85], [3.17, 5.06, 25.19], [-1.06, 4.93, 0.98], [1.06, 2.97, 1.51], [3.17, 2.97, 24.66], [1.06, 4.93, 25.18], [3.17, 4.93, 0.98], [5.29, 2.97, 1.51], [7.41, 2.97, 24.66], [5.29, 4.93, 25.18], [1.04, 7.72, 2.43], [-1.08, 5.67, 2.93], [1.03, 3.59, 3.44], [3.14, 1.52, 3.96], [-1.1, 8.2, 4.5], [1.01, 6.15, 5.0], [3.12, 4.1, 5.53], [1.0, 2.05, 6.04], [3.11, -0.01, 6.54], [-1.13, 6.65, 7.05], [0.98, 4.61, 7.55], [3.1, 2.55, 8.07], [0.98, 0.52, 8.57], [0.96, 7.19, 9.11], [-1.17, 5.11, 9.69], [0.96, 3.06, 10.18], [3.08, 0.99, 10.64], [-1.17, 7.72, 11.23], [0.96, 5.75, 11.73], [2.87, 3.67, 11.98], [1.03, 3.72, 14.03], [-0.96, 5.77, 14.37], [1.17, 7.77, 14.93], [1.15, 1.03, 15.51], [3.26, 3.05, 16.01], [1.16, 5.13, 16.48], [-0.96, 7.21, 17.05], [3.25, 0.53, 17.59], [1.14, 2.58, 18.08], [-0.98, 4.63, 18.61], [1.13, 6.67, 19.12], [1.12, 0.01, 19.62], [3.23, 2.07, 20.14], [1.11, 4.12, 20.62], [-1.01, 6.17, 21.16], [1.1, 8.22, 21.66], [1.09, 1.53, 22.2], [3.2, 3.6, 22.73], [1.08, 5.68, 23.23], [-1.04, 7.73, 23.73], [5.27, 7.72, 2.43], [3.15, 5.67, 2.93], [5.26, 3.58, 3.44], [7.38, 1.52, 3.96], [3.14, 8.2, 4.5], [5.24, 6.15, 5.01], [7.35, 4.1, 5.54], [5.24, 2.05, 6.03], [7.34, -0.01, 6.54], [3.11, 6.65, 7.03], [5.22, 4.6, 7.58], [7.33, 2.56, 8.09], [5.21, 0.5, 8.58], [5.2, 7.17, 9.14], [3.08, 5.12, 9.6], [5.2, 3.01, 10.14], [7.3, 1.01, 10.65], [3.06, 7.79, 11.19], [5.07, 5.7, 11.9], [7.56, 3.68, 12.11], [5.52, 3.68, 14.14], [3.33, 5.79, 14.36], [5.39, 7.82, 14.96], [5.39, 1.03, 15.53], [7.51, 3.07, 16.0], [5.39, 5.16, 16.55], [3.26, 7.2, 17.04], [7.49, 0.53, 17.58], [5.37, 2.58, 18.09], [3.25, 4.63, 18.59], [5.36, 6.67, 19.13], [5.35, 0.01, 19.63], [7.46, 2.07, 20.12], [5.34, 4.12, 20.63], [3.22, 6.17, 21.16], [5.33, 8.22, 21.67], [5.32, 1.53, 22.2], [7.43, 3.59, 22.73], [5.31, 5.68, 23.24], [3.2, 7.73, 23.73], [3.16, 1.02, 2.04], [-1.08, 7.79, 2.54], [1.03, 5.72, 2.87], [3.15, 3.61, 3.48], [1.03, 1.54, 4.0], [1.02, 8.18, 4.53], [-1.11, 6.13, 4.97], [1.01, 4.1, 5.48], [3.12, 2.04, 6.0], [1.0, -0.0, 6.55], [0.98, 6.66, 7.09], [-1.14, 4.61, 7.64], [0.98, 2.58, 8.08], [3.09, 0.52, 8.55], [-1.16, 7.15, 9.11], [0.93, 5.1, 9.58], [3.14, 2.98, 10.21], [0.96, 0.95, 10.51], [0.92, 7.72, 11.02], [-1.21, 5.7, 11.64], [4.04, 4.32, 13.24], [1.17, 5.74, 14.55], [-0.95, 7.74, 15.14], [3.27, 1.0, 15.65], [1.19, 3.05, 15.81], [-0.94, 5.12, 16.57], [1.16, 7.19, 17.06], [1.13, 0.56, 17.61], [3.24, 2.59, 18.11], [1.14, 4.62, 18.52], [-0.99, 6.68, 19.07], [3.23, 0.01, 19.62], [1.11, 2.06, 20.18], [3.22, 4.12, 20.7], [1.1, 6.15, 21.19], [-1.02, 8.2, 21.64], [3.21, 1.55, 22.17], [1.08, 3.61, 22.68], [-1.03, 5.72, 23.29], [1.08, 7.79, 23.62], [1.07, 1.02, 24.12], [7.4, 1.02, 2.04], [3.15, 7.79, 2.54], [5.27, 5.72, 2.87], [7.38, 3.6, 3.48], [5.26, 1.54, 4.0], [5.25, 8.18, 4.53], [3.13, 6.14, 4.97], [5.24, 4.1, 5.46], [7.35, 2.05, 5.99], [5.23, -0.01, 6.55], [5.22, 6.66, 7.11], [3.11, 4.61, 7.61], [5.22, 2.57, 8.05], [7.32, 0.53, 8.55], [3.08, 7.19, 9.07], [5.21, 5.04, 9.69], [7.26, 3.03, 10.3], [5.2, 0.95, 10.52], [5.18, 7.7, 11.05], [3.0, 5.82, 11.44], [7.46, 3.83, 14.0], [5.49, 5.86, 14.67], [3.28, 7.74, 15.13], [7.5, 0.96, 15.64], [5.35, 3.02, 15.96], [3.26, 5.08, 16.49], [5.37, 7.21, 17.09], [5.38, 0.55, 17.62], [7.5, 2.6, 18.07], [5.36, 4.63, 18.55], [3.24, 6.68, 19.06], [7.47, 0.01, 19.61], [5.35, 2.06, 20.16], [7.46, 4.11, 20.7], [5.34, 6.15, 21.19], [3.21, 8.19, 21.63], [7.44, 1.55, 22.17], [5.32, 3.62, 22.68], [3.2, 5.72, 23.29], [5.31, 7.79, 23.62], [5.3, 1.02, 24.12], [1.02, 3.84, 12.13]]}, "run_times": ["search for forms and paths on the learned potential PET-MAD (183 atoms): 5,274 s on 16 vCPUs (Intel Xeon).", "r²SCAN relaxations of forms, paths and saddles in the DFT code, 19 runs (183 atoms): 18 to 248 s each on one H100.", "force constants on the learned potential PET-MAD, from which DFT's optimiser starts, 17 runs (183 atoms): 41 to 270 s each on 8 vCPUs (AMD EPYC, Intel Xeon).", "search for forms and paths on the learned potential PET-MAD, 10 runs (127 to 183 atoms): 4 to 3,459 s each on 8 vCPUs (AMD EPYC, Intel Xeon).", "r²SCAN single point, with a search for lower electronic states, in the DFT code, 18 runs (183 to 184 atoms): 52 to 72 s each on one H100.", "PBEsol stresses of the perfect crystal, for its lattice, in the DFT code (2 atoms): 5 s on 16 vCPUs (AMD EPYC).", "PBEsol single point, with a search for lower electronic states, in the DFT code, 7 runs (183 to 184 atoms): 27 to 47 s each on one H100.", "RPBE stresses of the perfect crystal, for its lattice, in the DFT code (2 atoms): 5 s on 16 vCPUs (AMD EPYC).", "RPBE single point, with a search for lower electronic states, in the DFT code, 7 runs (183 to 184 atoms): 27 to 36 s each on one H100.", "r²SCAN relaxations of forms, paths and saddles in the DFT code, 4 runs (127 atoms): 228 to 724 s each on 8 vCPUs (AMD EPYC).", "r²SCAN single point, with a search for lower electronic states, in the DFT code, 4 runs (127 atoms): 30 to 41 s each on one H200.", "PBEsol single point, with a search for lower electronic states, in the DFT code, 2 runs (127 atoms): 25 to 30 s each on one H200.", "RPBE single point, with a search for lower electronic states, in the DFT code, 2 runs (127 atoms): 19 to 24 s each on one H200.", "r²SCAN single point, with a search for lower electronic states, in the DFT code (128 atoms): 316 s on 16 vCPUs (AMD EPYC).", "PBEsol single point, with a search for lower electronic states, in the DFT code (128 atoms): 151 s on 16 vCPUs (AMD EPYC).", "RPBE single point, with a search for lower electronic states, in the DFT code (128 atoms): 141 s on 16 vCPUs (AMD EPYC)."]}